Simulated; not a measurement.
{"subject": "Segregation of Mo in place of Si to the coincidence interface of tetragonal MoSi2(110) with O-terminated α-quartz SiO2(0001)", "series": ["Guests in place of Si at the coincidence interface of tetragonal MoSi2(110) with O-terminated α-quartz SiO2(0001), in which the guest changes", "Mo in place of Si at the interfaces of MoSi2 (C11b), in which the other material or the faces that meet changes"], "method": "Plane-wave PAW r²SCAN, at a cutoff of 540 eV, with no spin–orbit coupling, zero-point energy or entropy. The periodic cell has 260 sites and one guest for every 1.59 nm² of the interface, 13.6 Å from its images. Its size is fixed, and its second interface, whose atoms are held, is 11.6 Å away across the MoSi2. The learned potential PET-MAD proposed forms at the interface from 94 starts. r²SCAN relaxed 8 of those forms, mostly the likeliest to be lowest. The perfect crystal, in a cell of 81 sites, was searched likewise. A guest beside a vacancy wasn't tried, and a large one may lie lower there. Nor was it tried on the sites of the SiO2 or inside that, where it may lie lower. Relaxations ran to 0.015 eV/Å, looser than the program's default, on 2 k-points with a Gaussian smearing of 0.25 eV. Each energy is a single point on 16 k-points, at a smearing of 0.15 eV, with a search for lower electronic states, extrapolated to no smearing. In those the program solves a few k-points and interpolates to the rest, which isn't its default, and the search's trials take a coarser mesh. The other cells' meshes are about as dense. The other methods are such single points on r²SCAN's lowest structures, scaled to their own volume of MoSi2: PBEsol (510 eV, lengths × 0.9978) and RPBE (510 eV, lengths × 1.0101). Neighbours are an element's atoms up to 1.25 times as far as its nearest. A segregation energy is a form's energy less that of the guest's lowest form in the perfect crystal, so a negative one means that the interface binds it. The perfect crystal's lowest form was also relaxed in r²SCAN in a cell of 432 sites. That changes its lowest energy by -0.07 eV in r²SCAN, -0.08 eV in PBEsol and -0.06 eV in RPBE, and the segregation energies count from there. Whether the guest would dissolve or precipitate isn't tested.", "known_errors": "In our tests on 6 cases at interfaces, twice the area moved the lowest segregation energy by 0.04 eV on average (8% of the mean size, and at most 0.11 eV), and the change in the work of separation by 0.07 eV on average (8% of the mean size, and at most 0.18 eV). Harder searches on other potentials found a form over 0.05 eV lower, in the bulk or at the interface, in none of 20 random cases, and on the faces in 4 of 20. None of those tests had a compound wire or SiO2. In MoSi2 and WSi2 a defect's energy can converge slowly with the cell's size. So a weak binding's sign may differ at a lower coverage. ", "lab_check": "Too few measurements could be compared to pass or fail our segregation energies at interfaces. Against the only one, a loosely measured enthalpy at Al's interface with Al₂O₃, r²SCAN bound the guest too weakly, by 57% of the measured size.", "clean_interface": {"method": "r²SCAN", "surface_cells_of_wire_and_partner": [9, 7], "angle_between_their_shortest_lattice_vectors_deg": 19.0, "wire_strain_percent": 0, "partner_principal_strains_percent": [4.4, 4.0], "wire_thickness_A": 11.6, "partner_thickness_A": 11.3, "wire_atoms_in_a_full_layer": 27, "wire_atoms_added_at_the_interface": 6, "wires_outer_layers": [{"atoms": 6, "spacing_from_the_partners_first_layer_A": 0.84}, {"atoms": 27, "spacing_from_the_partners_first_layer_A": 2.99}], "pairs_across_the_interface": {"Mo-O": {"shortest_A": 1.95, "within_2.64_A": {"pairs_per_nm2": 2.5, "mean_A": 2.26}}, "Mo-Si": {"shortest_A": 3.43}, "Si-O": {"shortest_A": 1.62, "within_2.12_A": {"pairs_per_nm2": 7.5, "mean_A": 1.64}}, "Si-Si": {"shortest_A": 2.95}}, "work_of_separation_J_m2": 5.44, "parted_face": "The faces keep the interface's own arrangement or number of atoms, so they aren't both perfect.", "work_of_adhesion_against_a_perfect_face_J_m2": 4.83, "work_of_parting_one_layer_within_the_wire_J_m2": 3.98, "bonds_that_the_partners_bare_face_formed_A": {"O-O": [1.45, 1.6, 1.61, 1.61, 1.61, 1.62]}, "partner": "Every layer of it has distorted, by 0.36 to 0.96 Å.", "found_by": "learned potentials' searches over translations and the number of the wire's formula units, with the lowest forms relaxed in r²SCAN. The orientation and termination were chosen, and the interface was kept sharp.", "antisites": "The clean interface already has Mo on a site of the crystal's Si (1.3 Å from the plane). Sites here are named by their atoms in the clean cell. So a guest or vacancy in such an atom's place is really on the other sublattice, and its binding includes that antisite's removal, while the other element in its place restores the crystal's order."}, "in_the_perfect_crystal": [{"form": "in place of Si", "r²SCAN": {"site_without_the_guest": {"neighbours": "9 Si at a mean 2.88 Å and 5 Mo at a mean 2.60 Å", "Voronoi_volume_A3": 13.4}, "guest_to_neighbours_A": {"Mo": [2.56, 2.67, 2.67, 2.67, 2.67], "Si": [2.65, 2.65, 2.65, 2.65, 2.67, 3.18, 3.18, 3.19, 3.19]}, "guest_Voronoi_volume_A3": 13.9, "largest_move_of_the_host_A": 0.06, "guest_Bader_charge_e": 0.44, "guest_Hirshfeld_moment_muB": 0.85}, "PBEsol": {"guest_Hirshfeld_moment_muB": 0.55}, "RPBE": {"guest_Hirshfeld_moment_muB": 0.68}}], "at_the_interface": [{"form": "in place of Si, 1.7 Å from the plane", "such_places_per_nm2": 0.63, "r²SCAN": {"site_without_the_guest": {"neighbours": "6 Si at a mean 2.78 Å and 4 Mo at a mean 2.61 Å", "Voronoi_volume_A3": 17.1}, "guest_off_that_site_A": 0.37, "guest_to_neighbours_A": {"Si": [2.39, 2.61, 2.62, 2.69, 2.86], "Mo": [2.61, 2.66, 2.68, 2.92]}, "guest_Voronoi_volume_A3": 16.6, "largest_move_of_the_host_A": 0.7, "guest_Bader_charge_e": 0.36, "guest_Hirshfeld_moment_muB": 0.0, "segregation_energy_eV": -2.82}, "PBEsol": {"guest_Hirshfeld_moment_muB": 0.0}, "RPBE": {"guest_Hirshfeld_moment_muB": 0.0}}, {"form": "in place of Si, 1.7 Å from the plane", "such_places_per_nm2": 0.63, "r²SCAN": {"site_without_the_guest": {"neighbours": "6 Si at a mean 2.72 Å, 4 Mo at a mean 2.61 Å and 3 O at a mean 3.60 Å", "Voronoi_volume_A3": 16.0}, "guest_to_neighbours_A": {"Si": [2.37, 2.61, 2.63, 2.64, 2.74], "Mo": [2.61, 2.62, 2.69, 2.78]}, "guest_Voronoi_volume_A3": 15.1, "largest_move_of_the_host_A": 0.66, "guest_Bader_charge_e": 0.32, "guest_Hirshfeld_moment_muB": 0.0, "segregation_energy_eV": -2.74}}, {"form": "in place of Si, 1.0 Å from the plane", "such_places_per_nm2": 0.63, "r²SCAN": {"site_without_the_guest": {"neighbours": "4 Si at a mean 2.61 Å and 4 Mo at a mean 2.62 Å", "Voronoi_volume_A3": 17.4}, "guest_off_that_site_A": 0.72, "guest_to_neighbours_A": {"Si": [2.39, 2.57, 2.68, 2.71, 2.73], "Mo": [2.59, 2.76, 2.92]}, "guest_Voronoi_volume_A3": 16.5, "largest_move_of_the_host_A": 0.9, "guest_Bader_charge_e": 0.37, "guest_Hirshfeld_moment_muB": 0.0, "segregation_energy_eV": -2.72}}, {"form": "in place of Si, 1.8 Å from the plane", "such_places_per_nm2": 0.63, "r²SCAN": {"site_without_the_guest": {"neighbours": "6 Si at a mean 2.72 Å, 4 Mo at a mean 2.60 Å and 1 O at a mean 2.89 Å", "Voronoi_volume_A3": 14.5}, "guest_off_that_site_A": 0.48, "guest_to_neighbours_A": {"O": [2.26], "Si": [2.55, 2.66, 2.67, 2.69, 2.91], "Mo": [2.61, 2.63, 2.72, 2.95]}, "guest_Voronoi_volume_A3": 14.9, "largest_move_of_the_host_A": 0.2, "guest_Bader_charge_e": 0.56, "guest_Hirshfeld_moment_muB": 0.5, "segregation_energy_eV": -2.67}}, {"form": "in place of Si, 1.1 Å from the plane", "such_places_per_nm2": 0.63, "r²SCAN": {"site_without_the_guest": {"neighbours": "4 Si at a mean 2.60 Å, 4 Mo at a mean 2.61 Å and 2 O at a mean 3.60 Å", "Voronoi_volume_A3": 16.4}, "guest_off_that_site_A": 0.68, "guest_to_neighbours_A": {"O": [2.26], "Mo": [2.58, 2.72, 2.76, 3.2], "Si": [2.67, 2.72, 2.72, 2.82, 3.12]}, "guest_Voronoi_volume_A3": 16.5, "largest_move_of_the_host_A": 0.47, "guest_Bader_charge_e": 0.63, "guest_Hirshfeld_moment_muB": 0.69, "segregation_energy_eV": -2.61}}, {"form": "in place of Si, 1.1 Å from the plane", "such_places_per_nm2": 0.63, "r²SCAN": {"site_without_the_guest": {"neighbours": "7 Si at a mean 2.85 Å, 4 Mo at a mean 2.61 Å and 2 O at a mean 3.54 Å", "Voronoi_volume_A3": 15.8}, "guest_off_that_site_A": 0.65, "guest_to_neighbours_A": {"O": [2.3], "Mo": [2.6, 2.7, 2.73, 3.13], "Si": [2.66, 2.69, 2.75, 2.82, 3.07, 3.25]}, "guest_Voronoi_volume_A3": 16.3, "largest_move_of_the_host_A": 0.31, "guest_Bader_charge_e": 0.62, "guest_Hirshfeld_moment_muB": 0.79, "segregation_energy_eV": -2.49}}, {"form": "in place of Si, 1.0 Å from the plane (the roomiest site)", "such_places_per_nm2": 0.63, "r²SCAN": {"site_without_the_guest": {"neighbours": "5 Mo at a mean 2.63 Å, 5 Si at a mean 2.86 Å and 2 O at a mean 3.64 Å", "Voronoi_volume_A3": 17.9}, "guest_off_that_site_A": 0.76, "guest_to_neighbours_A": {"O": [2.36], "Mo": [2.55, 2.61, 2.68, 2.88, 3.18], "Si": [2.69, 2.76, 3.25]}, "guest_Voronoi_volume_A3": 19.2, "largest_move_of_the_host_A": 0.43, "guest_Bader_charge_e": 0.45, "guest_Hirshfeld_moment_muB": 0.0, "segregation_energy_eV": -1.82}}, {"form": "in place of Si, on the plane (the tightest site)", "such_places_per_nm2": 0.63, "r²SCAN": {"site_without_the_guest": {"neighbours": "2 O at a mean 1.62 Å", "Voronoi_volume_A3": 14.1}, "guest_off_that_site_A": 0.99, "guest_to_neighbours_A": {"O": [1.89, 1.9], "Si": [2.35, 2.79], "Mo": [2.48]}, "guest_Voronoi_volume_A3": 15.2, "largest_move_of_the_host_A": 0.43, "guest_Bader_charge_e": 1.15, "guest_Hirshfeld_moment_muB": 0.0, "segregation_energy_eV": -1.25}}], "lowest_form": {"segregation_energy_eV": {"r²SCAN": -2.82, "PBEsol": -2.74, "RPBE": -2.66}, "agreement": "The methods agree on the sign. In r²SCAN, PBEsol and RPBE the interface binds the guest. They span 0.16 eV, or 6% of the largest."}, "cohesion": {"method": "The cell is parted between its two materials by 13 Å of vacuum, with a dipole correction, and relaxed. The change in the work of separation is the guest's energy on the faces less that in its lowest form at the interface (Rice and Wang's measure), so a positive one strengthens it and a negative one embrittles it. This is ideal brittle parting, with no plasticity, and it matters only as far as the guest gathers there. r²SCAN relaxed 5 of the potential's forms on the faces. The two materials stay joined at the cell's second interface.", "lab_check": "This sort missed its lab check, of the sign of a guest's effect on adhesion. With the guest in the lowest form that counted on either face, r²SCAN (in some cases r²SCAN+rVV10) had the right sign in 12 of 13 cases where it lowers a measured adhesion, and in 6 of 11 where it raises one (3 of 11 before we found values on oxides' faces unsound, and stopped counting them). With the guest kept on the wire's face those were 9 of 13 and 9 of 11. Most of the measurements are loose, and a bare face can be far more reactive than a real one.", "doubts": ["The bare oxygen-rich face is far more reactive than a real one, and the lowest way of pairing its oxygens wasn't searched for.", "Some of these results are doubtful; see the notes after them."], "with_the_guest_on_the_face_of_the_wire": {"form": "in place of Si, 1.5 Å beneath the outermost plane of the face of MoSi2, though open to the vacuum", "r²SCAN": {"site_without_the_guest": {"neighbours": "4 Si at a mean 2.58 Å and 4 Mo at a mean 2.60 Å"}, "guest_off_that_site_A": 0.69, "guest_to_neighbours_A": {"Mo": [2.6, 2.65, 2.81, 3.23], "Si": [2.62, 2.63, 2.66, 2.71, 2.93, 3.13]}, "largest_move_of_the_host_A": 1.29, "guest_Bader_charge_e": 0.43, "guest_Hirshfeld_moment_muB": 0.02, "change_in_work_function_eV": 0.01, "segregation_energy_eV": -3.14}, "PBEsol": {"guest_Hirshfeld_moment_muB": 0.0}, "RPBE": {"guest_Hirshfeld_moment_muB": 0.0}, "change_in_work_of_separation_eV_per_guest": {"r²SCAN": -0.32, "PBEsol": -0.34, "RPBE": -0.33}, "at_this_coverage": {"r²SCAN": {"J_m2": -0.03, "percent_of_the_clean_work": -0.6}}, "agreement": "The methods agree on the sign. In r²SCAN, PBEsol and RPBE it lowers the work of this parting, which may not be the easiest. They span 0.02 eV, or 6% of the largest."}, "with_the_guest_on_the_face_of_the_other_material": "No value is given. That parting may be the easier one.", "notes_on_the_results": {"doubts": ["Relaxed again without the guest, the host of the form on the MoSi2 ends in another form, 0.77 eV below the clean parted cell in r²SCAN. The guest's energies there count from that host. If it takes that form only once the guest has gone, they're too high by as much.", "The host's moves on the faces count from a stored cell, which moves by up to 0.2 Å with no guest.", "In r²SCAN, PBEsol and RPBE, on the faces, the cell without the guest is magnetic, and the guest can change its moments.", "The clean MoSi2 parts more easily within itself, so this isn't where the joint would break, and its own atoms may also gain by staying on the other face.", "So its faces are metastable, and the value of a guest that disturbs them is unsure by up to about 2.0 eV."]}}, "structure": {"about": "The lowest form at the interface, relaxed in r²SCAN, in Å, from the guest outwards. The interface is normal to z.", "cell": [[13.552, 0.0, 0.0], [6.744, 11.755, 0.0], [-0.234, 0.089, 22.927]], "atoms": "Mo 0.00 0.00 0.00; Si -0.61 -1.26 1.94; Si -2.24 -1.27 -0.41; Mo 0.04 -2.57 -0.48; Si 0.02 2.60 -0.34; Mo -2.24 1.35 -0.47; Mo 2.30 1.34 -0.26; Si 2.36 -1.24 -0.34; Si 1.13 0.68 -2.54; Mo -1.12 -0.62 -2.62; Si 1.15 -1.90 -2.61; Si -1.11 1.99 -2.60; O 2.67 1.27 1.87; O -2.08 -1.26 2.69; O 0.35 -2.19 2.87; O 0.75 1.15 3.89; Si 1.98 1.99 3.14; Si -1.10 -3.24 -2.62; Si -3.37 0.71 -2.64; Mo 3.40 -0.59 -2.63; Mo 1.14 3.29 -2.62; Si 2.28 -3.82 -0.40; Si -3.00 -0.10 3.35; Si -4.48 -0.05 -0.45; O 1.31 3.41 2.66; Si -2.27 -3.90 -0.35; Si 2.30 3.94 -0.40; Si -2.27 3.97 -0.38; O -1.96 0.92 4.06; Si 0.19 4.25 1.84; Mo 4.60 0.02 0.69; O -3.99 0.70 2.32; Si 3.39 1.97 -2.57; Si -3.37 -1.93 -2.66; Si 0.01 0.05 -4.85; Si -0.55 1.09 4.88; Si 0.05 -5.11 -0.32; Si 1.01 -3.38 3.74; O -1.11 4.21 2.86; Si -4.44 2.73 -0.31; Mo 0.03 5.21 -0.37; Mo 4.54 -2.58 -0.45; Mo -4.56 -2.58 -0.44; Si 4.63 2.60 -0.33; Si 3.42 -3.22 -2.60; Mo 1.16 -4.55 -2.64; Si -1.13 4.61 -2.60; Mo -3.41 3.32 -2.63; Mo 0.01 -2.56 -4.86; Mo -2.25 1.35 -4.87; Si -2.24 -1.26 -4.90; Si 2.29 -1.25 -4.88; Mo 2.27 1.35 -4.88; Si 0.02 2.66 -4.89; O 1.62 -4.57 2.81; O 5.07 -0.47 2.50; O 3.10 2.34 4.26; O 2.21 -2.78 4.61; Si -5.36 1.46 1.78; O -0.43 -0.17 5.90; O -4.01 -0.89 4.34; O -0.16 -4.06 4.62; Mo -3.36 -4.53 -2.63; Si 5.64 0.69 -2.56; Si -5.25 -2.86 1.82; O -0.69 2.47 5.71; Mo -5.64 -0.61 -2.64; Si 3.39 4.60 -2.64; Si 2.48 -5.52 1.83; Si -1.10 -5.83 -2.62; Si 5.64 -1.90 -2.63; Si -2.24 -3.88 -4.87; Si 4.52 0.05 -4.87; Si 2.27 -3.89 -4.89; Si -4.53 0.04 -4.90; Si -2.27 3.96 -4.88; Si 2.24 3.94 -4.91; O -4.61 -4.01 2.75; O -2.87 -3.94 4.63; Si -1.92 5.43 3.56; Si -4.42 -5.21 -0.35; O 4.86 -2.38 4.29; Si 3.62 -2.48 5.34; Si -6.82 -1.26 -0.43; Si -1.50 -3.97 5.50; Mo 4.55 5.24 -0.44; Mo 6.87 1.29 -0.31; Si -5.63 -3.24 -2.60; O -1.48 -2.60 6.35; Mo 5.66 3.29 -2.61; O 3.46 -1.08 6.12; Mo 4.54 -2.57 -4.86; Mo -4.52 -2.55 -4.89; Si 0.04 -5.18 -4.91; Si -4.52 2.66 -4.87; Mo 0.00 5.26 -4.86; Si 4.52 2.66 -4.88; Si -0.87 -1.27 7.02; Mo -1.13 -0.61 -7.08; Si 3.46 -5.81 -2.55; Si -3.78 -4.93 3.76; O -3.06 4.84 4.52; Si 1.15 0.70 -7.18; Si 4.32 2.62 5.28; Si 4.87 5.14 1.89; Si 1.11 -1.95 -7.09; O -6.59 -2.39 2.64; Si -5.27 -0.62 5.31; Si -1.12 1.98 -7.16; O 3.94 5.74 3.08; Si -0.16 3.50 6.84; O 5.75 2.75 4.54; O -5.08 0.86 5.91; Si -6.78 -3.94 -0.33; O 4.47 1.38 6.31; Si 6.78 3.96 -0.40; Mo 3.41 -0.63 -7.11; Si -3.38 0.73 -7.13; O 0.19 4.94 6.23; Si -1.10 -3.24 -7.19; Mo 1.13 3.33 -7.15; O 0.48 -1.71 7.82; O 1.20 2.87 7.45; O -6.69 -0.65 4.52; O 6.16 4.53 2.68; Si 3.89 0.11 7.11; Si -3.39 -1.94 -7.15; O -4.05 3.26 6.34; Si 3.38 2.00 -7.23; O -2.04 -0.69 7.98; O 4.04 4.02 6.07; O 3.92 -3.71 6.36; O 2.57 0.61 7.92; Si -4.49 -5.18 -4.89; Si -6.75 -1.25 -4.88; O -1.56 -5.30 6.40; Mo 4.51 5.26 -4.88; Mo 6.78 1.34 -4.90; O -5.20 -1.74 6.47; Mo 1.16 -4.53 -7.09; Si -7.64 -1.46 3.47; Si -5.61 -5.85 -2.60; Mo -3.39 3.33 -7.08; Si 7.91 1.98 -2.57; Si -1.11 4.61 -7.11; Si 3.38 -3.22 -7.20; Si 6.89 3.55 3.74; Si -4.75 1.97 7.02; O 7.86 2.48 3.01; O -4.89 -5.77 4.58; O -1.33 3.77 7.91; Si 1.93 1.95 8.56; O -3.71 1.37 8.10; O 2.34 -5.85 6.47; Mo -3.38 -4.51 -7.07; Si 5.62 0.81 -7.16; Mo -5.62 -0.62 -7.21; Si 3.39 4.63 -7.15; Si -6.75 -3.89 -4.84; Si 5.65 -2.03 -7.03; Si 6.76 3.96 -4.91; Si -1.11 -5.80 -7.18; Si 3.16 -4.75 7.34; O 2.07 -3.90 8.20; Si 1.16 -2.74 8.88; Si -2.90 0.27 8.96; Mo -7.88 -4.55 -2.61; Si 2.12 -1.24 -9.17; Si 7.91 4.63 -2.65; O 5.04 -0.47 8.10; Si -2.22 -1.21 -9.25; Mo -2.26 1.34 -9.27; Si -0.04 -0.02 -9.65; Mo -0.03 -2.58 -9.32; O -6.21 -4.17 6.15; Si -5.62 -3.22 -7.20; Mo 5.65 3.34 -7.13; Si -5.69 -3.08 7.22; Mo 2.24 1.35 -9.35; Si 3.37 -5.84 -7.07; O 0.79 1.56 9.63; Si 4.56 5.14 7.11; Si -6.31 -5.53 5.31; Si -0.05 2.56 -9.60; O -4.48 -3.69 8.11; O -1.82 1.02 9.90; O 3.13 2.82 9.21; O 7.84 4.46 4.68; O -7.57 -5.39 4.29; O 2.14 -1.87 9.85; Si -2.23 3.88 -9.24; O -0.04 -3.40 9.71; O 3.29 5.62 8.00; Si -1.88 4.90 8.95; Mo -9.02 -5.14 0.14; Si -4.49 0.21 -9.42; Mo 9.04 5.32 -0.40; Si -2.26 -3.78 -9.62; Si 2.26 3.98 -9.57; O -3.99 -0.54 9.85; Si 2.18 -3.83 -9.75; Mo 4.51 -2.67 -9.37; Si -0.43 1.30 10.65; Mo -0.06 5.30 -9.35; Mo -4.48 -2.62 -9.46; Si -5.65 -5.85 -7.16; O 5.79 4.55 7.96; Si 7.89 2.03 -7.19; O 7.38 2.41 7.65; Si 6.13 -0.88 -8.99; Si -3.83 -4.89 8.98; O -2.46 -4.44 9.69; O -6.97 -2.70 8.11; Si 4.50 2.82 -9.72; O -3.00 4.19 9.84; Si 0.03 -5.28 -9.81; Si -4.47 2.71 -9.84; O 4.72 -2.45 9.83; O -9.47 -5.43 2.42; O -0.58 5.34 9.82; O 0.24 -0.03 -11.33; Si 4.33 0.43 -10.52; Si -4.40 -5.12 -9.23; Si 4.30 2.52 10.29; Si -1.18 -4.09 10.62; Si -9.00 -5.18 -4.86; Si 3.43 -2.23 10.75; Mo -7.87 -4.53 -7.08; Si 6.73 3.46 8.68; Mo 9.03 5.26 -4.86; O -0.46 2.48 -11.28; O 5.79 2.63 9.68; Mo 4.48 5.35 -9.28; O 4.12 1.00 10.81; Mo 6.73 1.42 -9.39; Si 7.93 4.64 -7.17; O -1.47 -3.17 -11.13; Si 9.22 4.61 5.51; O 4.13 -1.23 -11.02; Si -7.74 -1.59 8.98; O -6.66 -0.84 9.91; O 1.28 4.55 -11.01; Si -5.28 -0.87 10.78; O -5.26 0.16 -10.96; O 3.29 -3.55 -11.17; Si -4.46 4.17 10.54; Si 6.79 3.98 -9.31; Si 0.55 5.82 10.86; Si -6.82 -3.86 -9.63; O -4.92 -5.36 10.08; O -4.83 -2.35 -11.38; O -4.63 2.80 11.40; O -0.56 -5.34 11.44; O 4.39 3.42 -11.36; O 7.95 4.23 9.39; O -9.27 -5.54 8.22; Si -9.04 -5.18 -9.13; O -6.74 -4.97 -11.05; Mo 9.09 5.32 -9.41; O 9.18 5.34 -11.41"}, "run_times": ["relaxations with the learned potential PET-MAD, which propose the guest's sites, 3 runs (81 to 260 atoms): 51 to 2,224 s each on 16 vCPUs (AMD EPYC).", "r²SCAN relaxation, 4 runs (81 atoms): 50 to 493 s each on 8 vCPUs (AMD EPYC, Intel Xeon).", "r²SCAN single point, with a search for lower electronic states, in the DFT code, 3 runs (81 atoms): 231 to 606 s each on 8 vCPUs (AMD EPYC).", "r²SCAN single point, with a search for lower electronic states, in the DFT code (81 atoms): 199 s on 16 vCPUs (AMD EPYC).", "PBEsol stresses of the perfect crystal, for its lattice, in the DFT code (3 atoms): 20 s on 16 vCPUs (AMD EPYC).", "PBEsol single point, with a search for lower electronic states, in the DFT code (81 atoms): 175 s on 16 vCPUs (Intel Xeon).", "PBEsol single point, with a search for lower electronic states, in the DFT code, 3 runs (81 atoms): 78 to 133 s each on 8 vCPUs (AMD EPYC).", "RPBE stresses of the perfect crystal, for its lattice, in the DFT code (3 atoms): 19 s on 16 vCPUs (AMD EPYC).", "RPBE single point, with a search for lower electronic states, in the DFT code (81 atoms): 79 s on 16 vCPUs (AMD EPYC).", "RPBE single point, with a search for lower electronic states, in the DFT code, 3 runs (81 atoms): 99 to 173 s each on 8 vCPUs (AMD EPYC).", "r²SCAN relaxation, 16 runs (260 atoms): 248 to 2,434 s each on 16 vCPUs (AMD EPYC, Intel Xeon, Intel Xeon 6975P-C).", "r²SCAN single point, with a search for lower electronic states, in the DFT code, 7 runs (260 atoms): 930 to 5,388 s each on 32 vCPUs (AMD EPYC, Intel Xeon).", "r²SCAN single point, with a search for lower electronic states, in the DFT code, in which at least one calculation stopped for want of memory, 3 runs (260 atoms): 367 to 1,349 s each on 32 vCPUs (AMD EPYC, Intel Xeon).", "r²SCAN single point, with a search for lower electronic states, in the DFT code, 13 runs (81 to 432 atoms): 16 to 350 s each on one H100.", "PBEsol single point, with a search for lower electronic states, in the DFT code, 8 runs (260 to 432 atoms): 35 to 103 s each on one H100.", "PBEsol single point, with a search for lower electronic states, in the DFT code (260 atoms): 448 s on 32 vCPUs (AMD EPYC).", "RPBE single point, with a search for lower electronic states, in the DFT code, 8 runs (260 to 432 atoms): 29 to 114 s each on one H100.", "RPBE single point, with a search for lower electronic states, in the DFT code (260 atoms): 518 s on 32 vCPUs (Intel Xeon).", "r²SCAN relaxation, in which at least one calculation stopped for want of memory: 2,984 s on 16 vCPUs (Intel Xeon).", "r²SCAN relaxation, 11 runs (260 to 432 atoms): 32 to 100 s each on one H100.", "rev-vdW-DF2 stresses of the perfect crystal, for its lattice, in the DFT code (3 atoms): 36 s on 16 vCPUs (Intel Xeon).", "rev-vdW-DF2 single point, with a search for lower electronic states, in the DFT code, 2 runs (81 atoms): 112 to 136 s each on 8 vCPUs (AMD EPYC).", "rev-vdW-DF2 single point, with a search for lower electronic states, in the DFT code, 2 runs (432 atoms): 34 to 38 s each on one H100."]}